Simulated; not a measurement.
{"formula": "Na2BiPuO6", "space_group": "R3", "property": "relaxed structure and formation energy", "method": {"name": "r²SCAN", "program": "dft", "known_error": "On compounds of Pa to Cm in our tests, with or without rVV10, it missed over 50 measured formation enthalpies by 0.07 to 0.08 eV per atom and 147 volumes by 2.2% on average."}, "notes": ["A learned potential took the relaxation's first steps, and DFT finished it. No distortion of lower symmetry was looked for, except any that an order of spins or orbitals brings, so the crystal may be unstable against one.", "The values with spin–orbit coupling rest on a further run, with no atom moved and the spins started along c. All the others leave it out. With Pa to Cm we haven't tested the coupling's effect on the formation energy against measurement, and it can differ much between functionals and between programs.", "The hull is built from a list of measured and predicted phases of these elements, in the same method. Most of those were relaxed by a learned potential and then loosely by DFT, which in a few left the potential's cell as it was.", "In our tests the cohesive energies of Th to Cm missed by up to 1 eV per atom.", "Without spin–orbit coupling, which lowers free atoms of Tl, Pb, Bi and Po, the cohesive energy is too high.", "The density takes Pu's mass number as 244.", "A label such as Na1 counts that element's sites, in the structure's order.", "Our list of phases has no other structure of this formula, so none was compared.", "A partly filled 5f shell has several states in r²SCAN, and a calculation can end in one that is up to 0.1 eV per atom above the lowest, with another gap and another ranking of the magnetic orders.", "The moments on plutonium are the spins alone, without the orbital moment, which opposes the spin and is usually as large or larger. The real moments on plutonium, and their order, may be quite different, or they may vanish.", "Plutonium has no stable isotope, so this crystal is radioactive.", "Its gap is called direct or indirect in the zone of the magnetic cell, which is twice as large as the crystal's primitive cell and folds its bands. r²SCAN puts the filled 5f levels of plutonium too high and the empty ones too low, so the real gap may be much wider than r²SCAN's, as it was by 1.5 to 2 eV in our tests of three dioxides.", "Its two gaps alone don't show whether spin–orbit coupling has inverted the bands.", "With spin–orbit coupling a gap in r²SCAN is usually too narrow, unless the bands are inverted, so it needn't be nearer the real one than the gap without.", "r²SCAN can choose the wrong magnetic order, or give one to a crystal that really has none."], "structure": {"cell": {"a": 5.786, "c": 14.779}, "sites": [["Na", "3a", 0, 0, 0], ["Na", "3a", 0, 0, 0.4946], ["Bi", "3a", 0, 0, 0.2235], ["Pu", "3a", 0, 0, 0.7185], ["O", "9b", 0.0203, 0.4076, 0.4594], ["O", "9b", 0.0778, 0.7101, 0.3037]], "relaxed_in": "r²SCAN", "before_relaxation": {"source": "a calculated one from the Alexandria database", "space_group": "R3", "cell": {"a": 5.859, "c": 14.92}, "sites": [["Na", "3a", 0, 0, 0], ["Na", "3a", 0, 0, 0.4967], ["Bi", "3a", 0, 0, 0.2267], ["Pu", "3a", 0, 0, 0.7229], ["O", "9b", 0.0214, 0.4104, 0.4642], ["O", "9b", 0.0807, 0.7131, 0.3086]]}}, "values": {"formation_energy_eV_per_atom": -2.009, "energy_above_hull_meV_per_atom": 49, "cohesive_energy_eV_per_atom": 4.48, "band_gap_eV": 1.1, "gap_is_direct": false, "least_direct_gap_eV": 1.12, "density_g_per_cm3": 6.92, "volume_Å3_per_atom": 14.28, "magnetic_order": "antiferromagnetic", "kind_of_order_is_decided_in_this_method": true, "net_moment_μB_per_formula_unit": 0.0, "formation_energy_with_spin_orbit_eV_per_atom": -2.019, "band_gap_with_spin_orbit_eV": 0.74, "dimensions_of_bonding": 3, "is_polar": true, "nearest_neighbours_Å": {"Pu–O": 2.0, "Bi–O": 2.28, "Na–O": 2.33}, "neighbours": {"Na1": "6 O (3 at 2.33 and 3 at 2.64 Å)", "Na2": "6 O (3 at 2.36 and 3 at 2.66 Å)", "Bi": "6 O (3 at 2.28 and 3 at 2.36 Å) [BiO₆ octahedron, angles 87 to 95°]", "Pu": "6 O (3 at 2.00 and 3 at 2.02 Å) [PuO₆ octahedron]", "O1": "1 Pu at 2.00 Å, 1 Bi at 2.36 Å and 2 Na at 2.36 and 2.64 Å", "O2": "1 Pu at 2.02 Å, 1 Bi at 2.28 Å and 2 Na at 2.33 and 2.66 Å"}, "shortest_distances_of_other_pairs_Å": {"Na–Bi": 3.3, "Na–Pu": 3.31}, "lowest_mixture_of_other_formulas": [{"formula": "Na2PuO4", "space_group": "Pbam", "share_of_atoms": 0.467, "formation_energy_eV_per_atom": -2.465, "structure_is_by_analogy": true}, {"formula": "Bi4O7", "space_group": "P-1", "share_of_atoms": 0.183, "formation_energy_eV_per_atom": -1.197, "structure_is_from": "the Materials Project"}, {"formula": "Na2Pu2O7", "space_group": "P2_1/m", "share_of_atoms": 0.183, "formation_energy_eV_per_atom": -2.595, "structure_is_by_analogy": true}, {"formula": "NaBiO3", "space_group": "R-3", "share_of_atoms": 0.167, "formation_energy_eV_per_atom": -1.276, "structure_is_from": "the Materials Project"}], "energy_above_that_mixture_meV_per_atom": 49}, "notes_on_the_results": {"notes": ["Through its 6 O, Na1 shares a face with 1 Bi, edges with 3 Pu, and corners with 6 Na (Na–O–Na 110 to 115°) and 3 Bi. Through its 6 O, Na2 shares a face with 1 Pu, edges with 3 Bi, and corners with 6 Na (Na–O–Na 110 to 115°) and 3 Pu. Through its 6 O, Bi shares a face with 1 Na, edges with 3 Na, and corners with 3 Na and 6 Pu. Through its 6 O, Pu shares a face with 1 Na, edges with 3 Na, and corners with 3 Na and 6 Bi.", "The formation energy is relative to bcc Na, rhombohedral Bi, distorted δ-Pu (not its usual form, antiferromagnetic in r²SCAN, unlike the real metal) and O₂ molecules."]}, "run_times": {"relaxation_and_ground_state": ["The learned potential PET-OMat, first guess at the structure, which DFT may not use (10 atoms): 10 s on 4 vCPUs (AMD EPYC).", "r²SCAN single point, 6 runs: from 9 s (10 atoms, 98 k-points, light settings) to 25 s (10 atoms, 98 k-points, spin-polarised, light settings) on 4 vCPUs (AMD EPYC), summing to 2.0 min.", "r²SCAN single point, 9 runs (spin-polarised): from 15 s (10 atoms, 320 k-points) to 2.1 min (20 atoms, 200 k-points) on 16 vCPUs, summing to 5.3 min.", "r²SCAN relaxation (10 atoms, 5×5×5 k-mesh, spin-polarised, 9 steps): 50 s on 16 vCPUs (AMD EPYC).", "r²SCAN single point with band energies, 3 runs (20 atoms, spin-polarised): from 28 s (24 k-points, bands at 10 k-points) to 2.9 min (200 k-points, bands at 144 k-points) on 16 vCPUs, summing to 5.9 min.", "r²SCAN+SOC single point with band energies, 2 runs (20 atoms, 24 k-points): 75 s (bands at 10 k-points) and 15 min (with a search for the band edges over many further k-points) on 16 vCPUs (AMD EPYC).", "Together these used 7.7 vCPU-hours."]}}